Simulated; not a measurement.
{"formula": "VNiRuGe", "space_group": "I-4m2", "property": "magnetic moments under pressure", "method": {"name": "r²SCAN, from cells of slightly less and more volume with the shape and atoms relaxed, at 0 K", "program": "dft", "known_error": "In our tests of r²SCAN on three strongly magnetic metals, the net moment's fall with pressure was within 12% of the measured one in two of them, but three times too small in YFe₂, and in 29 crystals whose d ln m/d ln V was 1 or more, another meta-GGA found no magnetic order in half, and typically differed by a factor of two in the rest."}, "notes": ["The remaining notes are on the crystal's structure and ground state.", "r²SCAN can give a metal moments that are too large, or that the real one lacks, and can choose the wrong order."], "values": {"log_moment_slope_with_log_volume": 1.26, "hydrostatic_bulk_modulus_GPa": 231}, "structure": {"cell": {"a": 3.803, "c": 7.029}, "sites": [["V", "2a", 0, 0, 0], ["Ni", "2c", 0, 0.5, 0.25], ["Ru", "2d", 0, 0.5, 0.75], ["Ge", "2b", 0, 0, 0.5]], "relaxed_in": "r²SCAN", "starting_structure": "a calculated one from the Alexandria database"}, "ground_state": {"method": "r²SCAN", "program": "dft", "energy_above_hull_meV_per_atom": 61, "magnetic_order": "ferromagnetic"}, "notes_on_the_results": {"notes": ["With 2% less and more volume (steps of 0.02 in ln V), and the shape and atoms relaxed, in the same magnetic order, the pressure changes by +4.83 and −4.40 GPa, which is a bulk modulus of 231 GPa. Each 1% of volume changes a by 0.36% and c by 0.29%.", "The integral of the spin density's size, which is 0.30 μB per atom, changes by −2.35% when squeezed and by +2.69% when stretched, so d ln m/d ln V is 1.26. The net moment changes by −0.004 and +0.004 μB per formula unit."]}, "run_times": {"this_property": ["r²SCAN relaxation in a fixed cell, 5 runs (4 atoms, 4,500 k-points, spin-polarised, 1 step): 14 to 43 s each on 16 vCPUs, summing to 2.0 min."]}}